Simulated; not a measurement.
{"formula": "Sc3Rh2In", "space_group": "P4/mmm", "property": "plasma frequency and Fermi velocity", "method": {"name": "r²SCAN", "program": "The DFT code and BoltzTraP2 26.3.1", "known_error": "In our tests on 28 metals, its plasma frequencies missed the measured ones by 13% in the median and were mostly too high, most of all in the magnets Fe and FeSn, at 1.7 and 2.6 times the measured."}, "notes": ["BoltzTraP2 interpolated the bands from 1144 irreducible k-points. The sums over the Fermi surface are at 300 K, without spin–orbit coupling. The plasma frequency is Drude's, unscreened. All electrons are taken to have one mean free path λ, which isn't calculated. Correlations that make electrons heavier are left out."], "structure": {"cell": {"a": 3.175, "c": 11.083}, "sites": [["Sc", "1a", 0, 0, 0], ["Sc", "2g", 0, 0, 0.2961], ["Rh", "2h", 0.5, 0.5, 0.151], ["In", "1d", 0.5, 0.5, 0.5]], "relaxed_in": "r²SCAN", "starting_structure": "a calculated one from the Alexandria database"}, "values": {"plasma_frequency_eV": 3.92, "rms_fermi_velocity_1e5_m_per_s": 5.01, "resistivity_times_mean_free_path_1e-16_ohm_m2": 17.5, "lowest_plasma_frequency_eV": 3.41, "highest_plasma_frequency_eV": 4.79, "resistivity_times_mean_free_path_along_best_axis_1e-16_ohm_m2": 12.6, "resistivity_times_mean_free_path_along_worst_axis_1e-16_ohm_m2": 21.8}, "ground_state": {"method": "r²SCAN", "program": "dft", "energy_above_hull_meV_per_atom": 20, "magnetic_order": "none"}, "notes_on_the_results": {"notes": ["The plasma frequency is 3.41 eV in the ab plane and 4.79 along c, with a root mean square of 3.92. On their own k-mesh, these sums have 0.44 states per eV and atom at the Fermi level.", "The resistivity times λ is 21.8 × 10⁻¹⁶ Ω m² in the ab plane and 12.6 along c, with a harmonic mean of 17.5."]}, "run_times": {"this_property": ["r²SCAN single point with band energies, 2 runs (6 atoms, 392 k-points): 8 s (bands at 84 k-points) and 15 s (bands at 180 k-points) on 4 vCPUs (AMD EPYC).", "r²SCAN single point with band energies, 5 runs (6 atoms, 392 k-points): from 6 s (bands at 320 k-points) to 14 s (bands at 1,144 k-points) on 16 vCPUs (AMD EPYC), summing to 49 s.", "BoltzTraP2, band interpolation and Boltzmann transport, 4 runs (6 atoms, 5 bands): from 8 s (180 irreducible k-points) to 18 s (1,144 irreducible k-points) on 4 vCPUs (AMD EPYC), summing to 45 s.", "Together these used 18 vCPU-minutes."]}}